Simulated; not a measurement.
{"formula": "MgPd3Zn3", "space_group": "R-3m", "property": "relaxed structure and formation energy", "method": {"name": "r²SCAN", "program": "dft", "known_error": "On alloys and other crystals with few anions or none in our tests, it missed measured formation enthalpies by 0.05 eV per atom and volumes by 1.5% on average. Its competing phases and elements may have used any of our builds. Put on one zero, their energies agreed within 0.13 meV per atom in nine of ten, but about one magnetic run in fifty ended in another state."}, "notes": ["A learned potential took the relaxation's first steps, and DFT finished it. No distortion of lower symmetry was looked for, except any that an order of spins or orbitals brings, so the crystal may be unstable against one.", "The hull is built from a list of measured and predicted phases of these elements, in the same method. Most of those were relaxed by a learned potential and then loosely by DFT, which in a few left the potential's cell as it was.", "In our tests the cohesive energies of 22 transition metals missed by 0.4 eV per atom on average, and a compound carries its elements' errors in proportion.", "The states at the Fermi level are averaged over about 0.1 eV.", "The formation energy is relative to hcp Mg, fcc Pd (ferromagnetic in r²SCAN, unlike the real metal; the moments lower that metal by about 10 meV per Pd atom) and hcp Zn.", "Our list of phases has no other structure of this formula, so none was compared."], "values": {"formation_energy_eV_per_atom": -0.52, "energy_above_hull_meV_per_atom": 58, "cohesive_energy_eV_per_atom": 3.15, "band_gap_eV": 0.0, "states_at_fermi_level_per_eV_per_atom": 0.34, "unenhanced_sommerfeld_coefficient_mJ_per_K2_per_mol_of_atoms": 0.81, "density_g_per_cm3": 8.1, "volume_Å3_per_atom": 15.8, "magnetic_order": "none", "dimensions_of_bonding": 3, "is_polar": false, "nearest_neighbours_Å": {"Pd–Zn": 2.58, "Mg–Pd": 2.63}, "neighbours": {"Mg": "6 Pd at 2.63 Å and 6 Zn at 3.02 Å", "Pd": "6 Zn (2 at 2.58 and 4 at 2.63 Å), 2 Mg at 2.63 Å and 4 Pd at 3.02 Å [distorted cuboctahedron]", "Zn": "6 Pd (2 at 2.58 and 4 at 2.63 Å), 4 Zn at 3.02 Å and 2 Mg at 3.02 Å"}, "lowest_mixture_of_other_formulas": [{"formula": "MgPd4Zn3", "space_group": "P4/mmm", "share_of_atoms": 0.571, "formation_energy_eV_per_atom": -0.634, "structure_is_from": "Alexandria"}, {"formula": "PdZn", "space_group": "P4/mmm", "share_of_atoms": 0.214, "formation_energy_eV_per_atom": -0.596, "structure_is_from": "the Materials Project"}, {"formula": "Mg2PdZn3", "space_group": "R-3m", "share_of_atoms": 0.214, "formation_energy_eV_per_atom": -0.409, "structure_is_from": "Alexandria"}], "energy_above_that_mixture_meV_per_atom": 58}, "structure": {"cell": {"a": 8.614, "c": 5.165}, "sites": [["Mg", "3a", 0, 0, 0], ["Pd", "9d", 0.5, 0, 0.5], ["Zn", "9e", 0.5, 0, 0]], "relaxed_in": "r²SCAN", "before_relaxation": {"source": "a calculated one from the Alexandria database", "space_group": "R-3m", "cell": {"a": 8.713, "c": 5.231}, "sites": [["Mg", "3a", 0, 0, 0], ["Pd", "9d", 0.5, 0, 0.5], ["Zn", "9e", 0.5, 0, 0]]}}, "notes_on_the_results": {"notes": ["No lower state came from starting with parallel spins."]}, "run_times": {"relaxation_and_ground_state": ["The learned potential PET-MAD, first guess at the structure, which DFT may not use (7 atoms): 12 s on 4 vCPUs (AMD EPYC).", "r²SCAN single point, 5 runs (7 atoms): from 7 s (7×7×7 k-mesh, light settings) to 14 s (10×10×10 k-mesh) on 4 vCPUs (AMD EPYC), summing to 48 s.", "r²SCAN relaxation (7 atoms, 7×7×7 k-mesh, 5 steps): 13 s on 4 vCPUs (AMD EPYC).", "r²SCAN single point with band energies (7 atoms, 8×8×8 k-mesh, bands at 249 k-points): 9 s on 16 vCPUs (AMD EPYC).", "Together these used 7.3 vCPU-minutes."]}}